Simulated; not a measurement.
{"formula": "KZnBe2F8", "space_group": "R-3", "property": "relaxed structure and formation energy", "method": {"name": "r²SCAN", "program": "dft", "known_error": "On oxides and halides in our tests, it missed measured formation enthalpies by 0.07 eV per atom and volumes by 1% on average. Its competing phases and elements may have used any of our builds. Put on one zero, their energies agreed within 0.13 meV per atom in nine of ten, but about one magnetic run in fifty ended in another state."}, "notes": ["A learned potential took the relaxation's first steps, and DFT finished it. No distortion of lower symmetry was looked for, except any that an order of spins or orbitals brings, so the crystal may be unstable against one.", "The hull is built from a list of measured and predicted phases of these elements, in the same method. Most of those were relaxed by a learned potential and then loosely by DFT, which in a few left the potential's cell as it was.", "The states at the Fermi level are averaged over about 0.1 eV.", "A label such as F1 counts that element's sites, in the structure's order.", "The formation energy is relative to bcc K, hcp Zn, hcp Be and F₂ molecules.", "Our list of phases has no other structure of this formula, so none was compared.", "Without a U, r²SCAN can turn an insulating oxide or halide with moments into a metal.", "r²SCAN can give a metal moments that are too large, or that the real one lacks, and can choose the wrong order."], "caution": "Some of these results are doubtful; see the notes after them.", "values": {"formation_energy_eV_per_atom": -2.888, "energy_above_hull_meV_per_atom": 62, "cohesive_energy_eV_per_atom": 4.3, "band_gap_eV": 0.0, "states_at_fermi_level_per_eV_per_atom": 0.38, "unenhanced_sommerfeld_coefficient_mJ_per_K2_per_mol_of_atoms": 0.88, "density_g_per_cm3": 3.17, "volume_Å3_per_atom": 11.99, "magnetic_order": "ferromagnetic", "kind_of_order_is_decided_in_this_method": false, "net_moment_μB_per_formula_unit": 1.0, "dimensions_of_bonding": 3, "is_polar": false, "nearest_neighbours_Å": {"Be–F": 1.53, "Zn–F": 1.96, "K–F": 2.81}, "neighbours": {"K": "12 F (6 at 2.81 and 6 at 2.99 Å) [distorted KF₁₂ cuboctahedron]", "Zn": "6 F at 1.96 Å [ZnF₆ octahedron]", "Be": "4 F (1 at 1.53 and 3 at 1.55 Å) [BeF₄ tetrahedron]", "F1": "1 Be at 1.53 Å and 3 K at 2.81 Å", "F2": "1 Be at 1.55 Å, 1 Zn at 1.96 Å and 1 K at 2.99 Å"}, "shortest_distances_of_other_pairs_Å": {"Zn–Be": 3.22, "K–Be": 3.4}, "lowest_mixture_of_other_formulas": [{"formula": "KZnBe3F9", "space_group": "P-6c2", "share_of_atoms": 0.718, "formation_energy_eV_per_atom": -3.279, "structure_is_from": "the Materials Project"}, {"formula": "K3Zn5F15", "space_group": "P4/mbm", "share_of_atoms": 0.147, "formation_energy_eV_per_atom": -2.546, "structure_is_by_analogy": true}, {"formula": "F2", "space_group": "C2/c", "share_of_atoms": 0.07, "formation_energy_eV_per_atom": -0.048, "structure_is_from": "the Materials Project"}, {"formula": "KBeF3", "space_group": "P2_12_12_1", "share_of_atoms": 0.064, "formation_energy_eV_per_atom": -3.383, "structure_is_from": "the Materials Project"}], "energy_above_that_mixture_meV_per_atom": 62}, "structure": {"cell": {"a": 4.818, "c": 21.478}, "sites": [["K", "3a", 0, 0, 0], ["Zn", "3b", 0, 0, 0.5], ["Be", "6c", 0, 0, 0.2422], ["F", "6c", 0, 0, 0.3133], ["F", "18f", 0.0139, 0.3726, 0.8873]], "relaxed_in": "r²SCAN", "before_relaxation": {"source": "a calculated one from the Alexandria database", "space_group": "R-3", "cell": {"a": 4.934, "c": 22.212}, "sites": [["K", "3a", 0, 0, 0], ["Zn", "3b", 0, 0, 0.5], ["Be", "6c", 0, 0, 0.2408], ["F", "6c", 0, 0, 0.3104], ["F", "18f", 0.0157, 0.3802, 0.8868]]}}, "notes_on_the_results": {"notes": ["Through its 6 F, Zn shares corners with 6 Be. Through its 4 F, Be shares corners with 3 Zn. That count leaves out K.", "The magnetic order is undecided, since the lowest states are too close to rank with confidence.", "A distortion to a lower symmetry strains the crystal by up to 2.4% and shifts atoms by up to 0.10 Å, which is averaged out in the structure that is given. Before that averaging, Zn has 6 F (2 at 1.92, 2 at 1.96 and 2 at 2.01 Å).", "Its Fermi level lies about 0.3 eV below a gap of about 7.5 eV, with 1 hole between them for every 12 atoms."]}, "run_times": {"relaxation_and_ground_state": ["The learned potential PET-MAD, first guess at the structure, which DFT may not use (12 atoms): 10 s on 4 vCPUs (AMD EPYC).", "r²SCAN single point, 7 runs (12 atoms): from 9 s (196 k-points, light settings) to 19 s (81 k-points, spin-polarised, light settings) on 4 vCPUs (Intel Xeon), summing to 98 s.", "r²SCAN single point, 10 runs (spin-polarised): from 11 s (12 atoms, 256 k-points, light settings) to 2.7 min (24 atoms, 800 k-points) on 16 vCPUs (Intel Xeon), summing to 6.5 min.", "r²SCAN relaxation, 6 runs (spin-polarised): from 21 s (12 atoms, 256 k-points, 7 steps) to 12 min (48 atoms, 400 k-points, 5 steps) on 16 vCPUs (Intel Xeon), summing to 31 min.", "r²SCAN single point with band energies, 2 runs (12 atoms, 660 k-points, spin-polarised): 36 s (bands at 29 k-points) and 95 s (bands at 818 k-points) on 16 vCPUs (Intel Xeon).", "Together these used 11 vCPU-hours."]}}